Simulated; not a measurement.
{"formula": "LaFeO3", "space_group": "Pnma", "property": "surface energy and band edges", "of": {"face": "(0 0 1)", "termination": "2 O, with O at 0.77 Å beneath it as cut"}, "method": {"name": "r²SCAN+U (U = 2.5 eV on Fe) on a slab, with HSE06 for the band edges that are marked so", "program": "dft", "known_error": "Magnets with a gap are untested, and on ten faces of other crystals ionisation energies were on average 0.8 eV too low in r²SCAN and 0.4 eV off in HSE06, and up to 1.7 and 1.1 too low. No slab in those tests had a U."}, "notes": ["The slab was started in the crystal's magnetic order, and no other was tried at the face.", "The band edges are the crystal's own, and leave out the face's states in the gap.", "The moments are sizes, for each element's outermost atoms, however deep those lie. Each is within a sphere whose radius is about 0.4 of its atom's shortest bond, so a change in that bond at the face changes the value by that alone.", "The cut breaks 13.6 La–O (2.41 to 2.65 Å) and 9.1 Fe–O (2.01 Å) bonds per nm², besides 4.5 La–O (3.18 Å) contacts, for the two new faces together.", "With a U, the d or f electrons at a face may have several states, and no other was sought.", "The slab is bare and stoichiometric. A learned potential (PET-OMat) chose its cut and starting positions, from which r²SCAN+U relaxed it, with its middle held. A reconstruction may have been missed.", "The remaining notes are on the crystal's structure and ground state.", "In our tests on oxides, the gap in r²SCAN with a U missed measured ones by 0.5 eV on average, and was about as often too wide as too narrow.", "r²SCAN+U can choose the wrong magnetic order, or give one to a crystal that really has none."], "structure": {"cell": {"a": 5.588, "b": 7.869, "c": 5.557}, "sites": [["La", "4c", 0.0328, 0.25, 0.4928], ["Fe", "4a", 0, 0, 0], ["O", "4c", 0.4838, 0.25, 0.5769], ["O", "8d", 0.2154, 0.541, 0.716]], "relaxed_in": "r²SCAN+U (U = 2.5 eV on Fe)", "starting_structure": "a measured one from the Crystallography Open Database", "slab": {"atoms": 60, "thickness_A": 16.7, "surface_cell": {"a": 5.59, "b": 7.87, "gamma": 90.0}}}, "values": {"surface_energy_J_per_m2": 1.27, "ionisation_energy_eV": 5.68, "electron_affinity_eV": 3.0, "ionisation_energy_hse06_eV": 6.29, "electron_affinity_hse06_eV": 2.64, "gap_at_face_eV": 2.54, "empty_surface_states_below_conduction_bottom_eV": 0.14, "tensile_surface_stress_averaged_over_directions_N_per_m": 2.5, "outer_atoms_move_out_from_slab_middle_A": {"O": -0.3}, "moment_within_spheres_of_topmost_atoms_μB": {"Fe": 3.78}, "their_moment_within_spheres_in_the_crystal_μB": {"Fe": 3.93}}, "ground_state": {"method": "r²SCAN+U", "program": "dft", "energy_above_hull_meV_per_atom": 0, "magnetic_order": "antiferromagnetic"}, "run_times": {"this_property": ["The learned potential PET-OMat, first guess at the structure, which DFT may not use (20 atoms): 11 s on 4 vCPUs (AMD EPYC).", "The learned potential PET-OMat, screening and relaxations of candidate slabs, 4 runs (at most 96 atoms): from 62 s (1 face) to 5.3 min (12 faces) on 16 vCPUs, summing to 9.9 min.", "r²SCAN+U relaxation in a fixed cell, 6 runs (spin-polarised, cell with vacuum): from 60 s (40 atoms, 9 k-points, 6 steps) to 12 min (120 atoms, 8 k-points, 8 steps) on 16 vCPUs (AMD EPYC), summing to 23 min.", "r²SCAN+U single point, 17 runs (spin-polarised): from 9 s (20 atoms, 4×4×4 k-mesh) to 13 min (120 atoms, 18 k-points, cell with vacuum) on 16 vCPUs (AMD EPYC), summing to 46 min.", "r²SCAN+U single point (60 atoms, 100 k-points, spin-polarised, cell with vacuum): 24 min on 32 vCPUs (AMD EPYC).", "r²SCAN+U single point with band energies, 3 runs (spin-polarised, cell with vacuum): from 2.4 min (60 atoms, 12 k-points, bands at 22 k-points) to 20 min (120 atoms, 18 k-points, bands at 22 k-points) on 16 vCPUs (AMD EPYC), summing to 25 min.", "r²SCAN+U single point with band energies (20 atoms, 36 k-points, bands at 1 k-point, spin-polarised): 24 s on 4 vCPUs (AMD EPYC).", "HSE06 single point with band energies (20 atoms, 36 k-points, bands at 4 k-points, spin-polarised): 91 s on 16 vCPUs (AMD EPYC).", "HSE06 single point, 2 runs (40 atoms, 6 k-points, spin-polarised, cell with vacuum): 42 to 46 min each on 16 vCPUs (AMD EPYC).", "HSE06 single point (80 atoms, 6 k-points, spin-polarised, cell with vacuum): 2.2 h on 32 vCPUs (AMD EPYC).", "HSE06 single point, with its SCF unconverged (80 atoms, 6 k-points, spin-polarised, cell with vacuum): 21 min on 32 vCPUs (AMD EPYC).", "Together these used 147 vCPU-hours.", "These runs were for 4 cuts of its faces together."]}}